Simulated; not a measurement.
{"film": "amorphous In–Ga oxide (In:Ga = 1:1)", "defect": "an oxygen vacancy", "method": "Plane-wave PAW DFT in VASP 6.6.1, with the potentials In_d, Ga_d_GW, Zn, O and H, at 450 eV, in a periodic amorphous cell of about 72 metal atoms, made self-consistent at the one k-point (¼, ¼, ¼). Each run begins with a rough one in PBEsol, which in a charged cell gives a BRMIX warning, as it starts from neutral atoms. Every run is a single point at a structure that r²SCAN relaxed in our DFT code, in a cell that a learned potential had quenched. A defect's structure is a minimum from a search about one site. It needn't be the lowest there, nor its charge the stable one. The cell has one defect for about 100 O, and a uniform background cancels any charge. Its O are matched to the perfect film's by the least movement, which also names any vacant site, and a distance from the defect is from the nearest of that site and its H. The O K edge is the absorption of X-rays by one O's 1s electron, in the dipole approximation, as the mean of three polarisations. The cell is made self-consistent, without spin, with a whole 1s electron or half of one taken from that O and from the cell, in the meta-GGA r²SCAN or LAK. With that density held, the empty levels are found at four special k-points. A line's energy is its level, plus the cost in total energy of the whole hole in the same functional, plus one constant for each method, which puts crystalline ZnO's highest peak at 537.6 eV, the median of seven published spectra, which span 1.1 eV. Lines are Gaussians, 1 eV wide at half height, and there are no vibrations or excitations of a second electron. Everything is for 528 to 548 eV. The edge is where the cross-section first reaches 0.25 Mb, the mean energy is weighted by it, and a peak is a maximum that stands out by 3% of the highest. An initial-state shift is the depth of r²SCAN's 1s level with no hole, less the mean in the perfect cell. For that, the levels of the half of the atoms that lie furthest from the defect are aligned with the perfect cell's. The O is the hydroxyl's, or at a vacancy the one within 4 Å whose level the vacancy changes most, up or down. It's compared with the O at the same site of the perfect film. A film's spectrum would be the mean over all its O. In, Ga and Zn count as bonded to O within 2.65, 2.35 and 2.5 Å, and to H within 2.45, 2.2 and 2.25, and H to O within 1.3.", "film's_making": "The film is modelled by 8 cubic, periodic and stoichiometric cells of 180 atoms, with no surface and no hydrogen of their own. A learned potential cooled each from a melt, at 10 K/ps from 1,900 to 700 K, at no pressure. r²SCAN relaxed the cells to zero pressure, though a cube keeps a shear stress of about 1 GPa, and aged them: it put a vacancy (neutral, and +2) or a proton at each O, or a hydride beside each metal atom, relaxed, undid that and relaxed again, and kept any form that was over 0.04 eV lower with no O–O or metal–metal bond. A wider search can still find lower ones. A sputtered or ALD film isn't made so, and its structure may differ.", "known_errors": "At three sites in r²SCAN with a whole hole, a 3×3×3 mesh in place of the four k-points changed the cross-section by 1% on average, and moved the edge and peaks by at most 0.1 eV, though a faint peak can come or go. No larger cell was tried, and no second code has repeated a spectrum.", "lab_check": "Six measured peaks of crystalline β-Ga₂O₃, In₂O₃ and Mg(OH)₂ were compared with our nearest ones. On the scale that we had fixed beforehand, from the highest peaks of ZnO and MgO, r²SCAN's with a whole hole were 1.0 eV off on average, or 30% of the peaks' spacing, which misses our bar of 15%. That matched different peaks of MgO, so after seeing the spectra we set the scale here on ZnO alone. On it the miss is 0.5 eV (15%) with a whole hole in either functional, which is no fresh test. Half a hole does as well on the oxides, but gives no separate first peak in the hydroxide. The heights weren't checked, and we found no measured spectrum of a film like these or of a defect.", "series": "O K edges: oxygen vacancies in amorphous In–Ga oxide (In:Ga = 1:1)", "cell": {"name": "cell 7, site 87", "atoms_with_no_defect": "In36 Ga36 O108", "side_Å": 13.26, "film's_density_g/cm³": 6.02}, "charge": "0", "metals_about_the_vacant_site_in_the_perfect_film": "InGa2", "atoms_within_4_Å_of_the_defect_or_described_below,_by_their_numbers_in_this_cell,_xyz_in_Å": "the vacant site: 0.00 0.00 0.00; Ga 49: 1.35 -0.16 0.65; In 10: -0.39 -1.12 -1.14; O 97: 1.48 1.63 1.17; Ga 48: -0.13 2.43 0.77; O 155: -1.32 2.16 -0.63; O 138: 1.22 -0.97 2.34; O 98: -1.13 1.67 2.24; O 107: -2.33 -0.62 -1.87; O 91: 3.07 -0.29 -0.24; O 76: -1.39 -1.68 2.23; O 95: 1.46 2.33 -1.49; Ga 67: -2.10 0.04 2.49; O 157: -0.15 0.16 -3.29; O 111: 1.15 -2.09 -2.33; O 135: 1.19 -3.13 0.68; In 26: -0.27 2.20 -2.62; O 146: -1.14 -3.17 -0.88; Ga 66: 0.32 -2.64 2.30; O 121: -3.36 0.13 1.16; Ga 43: -3.51 0.05 -0.69", "O": "atom 97", "is": "the most changed O within 4 Å", "neighbours_(and_how_many_O_each_metal_has)": "Ga at 1.84 Å (4 O), Ga at 1.88 Å (3 O), In at 2.17 Å (6 O)", "from_the_defect_Å": 2.49, "in_the_perfect_film": "Ga at 1.86 Å (4 O), Ga at 1.90 Å (5 O), In at 2.10 Å (6 O)", "moved_from_there_Å": 0.18, "initial-state_shift_in_r²SCAN_eV": -0.03, "of_which_the_change_from_the_perfect_film_eV": 0.34, "absorption_in_the_perfect_film": {"cross-section_in_Mb_at_every_0.5_eV_from_528_eV": {"r²SCAN, whole hole": "0.00 0.00 0.00 0.00 0.00 0.01 0.02 0.06 0.14 0.26 0.45 0.72 0.98 1.00 0.78 0.65 0.55 0.49 0.57 0.76 0.99 1.13 1.08 0.92 0.80 0.73 0.72 0.66 0.52 0.42 0.37 0.37 0.39 0.39 0.37 0.33 0.29 0.27 0.28 0.33 0.34", "r²SCAN, half a hole": "0.00 0.00 0.00 0.00 0.01 0.02 0.05 0.10 0.16 0.25 0.39 0.60 0.84 0.92 0.89 0.74 0.56 0.50 0.54 0.63 0.84 1.19 1.34 1.24 1.06 0.98 1.00 0.92 0.73 0.58 0.51 0.51 0.52 0.50 0.44 0.39 0.35 0.34 0.37 0.39 0.38", "LAK, whole hole": "0.00 0.00 0.00 0.00 0.00 0.01 0.03 0.07 0.14 0.25 0.43 0.69 0.94 0.98 0.78 0.65 0.55 0.49 0.57 0.72 0.93 1.06 1.03 0.90 0.79 0.71 0.69 0.64 0.52 0.43 0.37 0.36 0.38 0.38 0.36 0.32 0.29 0.27 0.28 0.32 0.33"}, "peaks_in_eV_(and_Mb)": {"r²SCAN, whole hole": "534.3 (1.03), 538.6 (1.14)", "r²SCAN, half a hole": "534.5 (0.92), 539.0 (1.34)", "LAK, whole hole": "534.3 (1.00), 538.6 (1.07)"}, "edge_eV": {"r²SCAN, whole hole": 532.48, "r²SCAN, half a hole": 532.5, "LAK, whole hole": 532.5}, "mean_energy_eV": {"r²SCAN, whole hole": 538.97, "r²SCAN, half a hole": 539.42, "LAK, whole hole": 538.97}}, "absorption_with_the_defect": {"cross-section_in_Mb_at_every_0.5_eV_from_528_eV": {"r²SCAN, whole hole": "0.00 0.00 0.00 0.00 0.00 0.01 0.02 0.08 0.20 0.37 0.59 0.80 0.87 0.87 0.84 0.82 0.75 0.69 0.68 0.68 0.75 0.81 0.88 0.88 0.79 0.71 0.58 0.46 0.42 0.39 0.36 0.36 0.37 0.35 0.32 0.31 0.30 0.32 0.36 0.38 0.41", "r²SCAN, half a hole": "0.00 0.00 0.00 0.00 0.01 0.02 0.06 0.12 0.21 0.35 0.53 0.67 0.77 0.86 0.94 0.87 0.76 0.77 0.75 0.79 0.87 0.96 1.02 1.02 1.03 0.97 0.80 0.67 0.57 0.48 0.45 0.48 0.46 0.41 0.39 0.36 0.36 0.38 0.42 0.45 0.46", "LAK, whole hole": "0.00 0.00 0.00 0.00 0.00 0.01 0.03 0.08 0.20 0.35 0.55 0.77 0.85 0.86 0.85 0.81 0.72 0.68 0.66 0.65 0.71 0.77 0.84 0.86 0.78 0.69 0.57 0.45 0.41 0.38 0.36 0.35 0.36 0.34 0.30 0.30 0.29 0.31 0.34 0.37 0.40"}, "peaks_in_eV_(and_Mb)": {"r²SCAN, whole hole": "534.2 (0.88), 539.2 (0.90)", "r²SCAN, half a hole": "535.1 (0.94), 539.1 (1.03)", "LAK, whole hole": "534.3 (0.86), 539.3 (0.87)"}, "edge_eV": {"r²SCAN, whole hole": 532.16, "r²SCAN, half a hole": 532.16, "LAK, whole hole": 532.18}, "mean_energy_eV": {"r²SCAN, whole hole": 538.79, "r²SCAN, half a hole": 539.12, "LAK, whole hole": 538.78}}, "change_from_the_perfect_film_eV": {"edge": {"r²SCAN, whole hole": -0.32, "r²SCAN, half a hole": -0.34, "LAK, whole hole": -0.32}, "mean energy": {"r²SCAN, whole hole": -0.18, "r²SCAN, half a hole": -0.3, "LAK, whole hole": -0.19}}, "run_times": ["r²SCAN ground state, with core levels and field gradients, in VASP, 2 runs (179 to 180 atoms): 663 to 1,041 s each on 16 vCPUs (AMD EPYC).", "r²SCAN single point with a core hole, and its absorption at that density, in VASP, 2 runs (179 to 180 atoms): 1,577 to 3,361 s each on 16 vCPUs (AMD EPYC).", "r²SCAN single point with half a core hole, and its absorption at that density, in VASP, 2 runs (179 to 180 atoms): 2,208 to 3,408 s each on 16 vCPUs (AMD EPYC).", "LAK single point with a core hole, and its absorption at that density, in VASP, 2 runs (179 to 180 atoms): 2,673 to 2,710 s each on 16 vCPUs (AMD EPYC).", "LAK ground state, with core levels and field gradients, in VASP, 2 runs (179 to 180 atoms): 903 to 1,111 s each on 16 vCPUs (AMD EPYC)."]}